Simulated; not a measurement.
{"formula": "RbOH", "space_group": "Cmc2_1", "property": "Pockels effect", "method": {"name": "r²SCAN perturbation theory for χ⁽²⁾, the Raman tensors, the Born charges and the vibrations at Γ, in a clamped cell at 0 K and at low optical frequency", "program": "The DFT code, with our own scripts for combining those by Veithen, Gonze and Ghosez's formula", "known_error": "In our tests on ten bulk crystals with gaps over 1.5 eV in r²SCAN, a main entry was typically 16% from the measured one and 0.6 to 1.3 times it, but three or four times off against films of AlN and GaN, and other entries were rougher."}, "notes": ["r is in Voigt's notation, with x, y and z along a, b and c. Symmetry gives the entries that aren't listed, and all change sign in the inverted crystal.", "Each largest value is over all polarisations of the light and directions of the field. The field's sense, which isn't given, is the one that makes r positive, and its parts' signs follow that.", "A field E changes the refractive index n by −n³rE/2.", "The groups that contain hydrogen are held in one orientation here. In a real crystal such groups often turn or are disordered, which can average their share of the effect away.", "The remaining notes are on the crystal's structure and ground state.", "The gap in r²SCAN is typically 20 to 30% too narrow, by our tests."], "structure": {"cell": {"a": 4.121, "b": 10.845, "c": 4.217}, "sites": [["Rb", "4a", 0, 0.1381, 0], ["O", "4a", 0, 0.3995, 0.0232], ["H", "4a", 0, 0.4656, 0.8678]], "relaxed_in": "r²SCAN", "starting_structure": "a calculated one from the Materials Project"}, "values": {"largest_r_pm_per_V": 1.99, "largest_n3r_pm_per_V": 7.72, "largest_n3r_over_the_permittivity_along_the_field_pm_per_V": 0.88, "of_the_largest_r": {"light_polarised": "along b", "field": "along c", "electrons_part_pm_per_V": 0.44, "ions_part_pm_per_V": 1.55, "clamped_permittivity_along_the_field": 8.79, "vibrations_that_give_most": [{"frequency_cm-1": 143, "part_pm_per_V": 1.14, "kinetic_energy": "80% on O and 17% on Rb"}, {"frequency_cm-1": 696, "part_pm_per_V": 0.48, "kinetic_energy": "98% on H"}, {"frequency_cm-1": 105, "part_pm_per_V": -0.36, "kinetic_energy": "99% on Rb"}]}, "r_pm_per_V": {"r23": 1.99, "r13": 1.41, "r42": 0.86, "r33": 0.71, "r51": -0.44}, "electrons_parts_pm_per_V": {"r23": 0.44, "r13": 0.08, "r42": 0.44, "r33": 0.61, "r51": 0.08}, "ions_parts_pm_per_V": {"r23": 1.55, "r13": 1.32, "r42": 0.42, "r33": 0.1, "r51": -0.53}, "refractive_indices_for_light_polarised": {"along a": 1.572, "along b": 1.571, "along c": 1.577}}, "ground_state": {"method": "r²SCAN", "program": "dft", "energy_above_hull_meV_per_atom": 0, "magnetic_order": "none"}, "notes_on_the_results": {"notes": ["The electrons' response keeps r²SCAN's own gap, which is about 4.3 eV on its k-mesh, though a mesh can miss the band edges. The cell is clamped, as above its acoustic resonances, so the part that a piezoelectric strain adds is left out.", "The product n³r is largest for about the same light and field as r.", "The ratio of n³r to the clamped permittivity along the field is largest for about the same light and field as r."]}, "run_times": {"this_property": ["r²SCAN DFPT Raman tensors and χ⁽²⁾ with their ground state (6 atoms, 4×4×4 k-mesh, 6×6×6 k-mesh for the density and further k-points of its own for the field's response): 20 s on 16 vCPUs (AMD EPYC).", "r²SCAN DFPT Γ-point phonons, permittivity and Born charges with their ground state (6 atoms, 120 k-points, further k-points of its own for the field's response): 11 s on 16 vCPUs (AMD EPYC).", "Together these used 8.3 vCPU-minutes."]}}